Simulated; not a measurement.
{"formula": "CaC2S2O6F6", "space_group": "R-3", "property": "point defect", "of": {"defect": "O vacancy"}, "method": {"name": "r²SCAN+rVV10 supercell at one k-point, searched from several starting structures in PBEsol, corrected for its size, and set against HSE06's band edges", "program": "VASP 6.6.1, with our DFT code for the band edges and the permittivity, and pydefect 0.10.1 for the correction", "known_error": "Seven anion vacancies' levels were 0.6 eV from measured ones on average; formation energies were 0.5 eV off for Schottky and Frenkel pairs, nearly all in halides, and a like calculation of neutral oxygen vacancies was 0.8 eV off."}, "notes": ["Charges from +2 to −2 were calculated, in a supercell of 68 atoms whose images lie 10.5 Å apart. There, at one mean-value k-point, away from Γ, VASP relaxed seven defect structures with PBEsol, and then, with r²SCAN+rVV10, the best at each charge that the defect held. A relaxation stops, often at its first step in the second functional, once it is predicted to gain under 4 meV more in the first or 8 meV in the second, and that gain is counted. One that runs out of steps may have up to 50 meV left. The size correction (after Kumagai and Oba) uses a static permittivity of 3.0 to 3.7 by axis.", "The remaining notes are on the crystal's structure and ground state.", "The gap in r²SCAN+rVV10 is typically 20 to 30% too narrow, by our tests."], "caution": "Some of these results are doubtful; see the notes after them.", "structure": {"cell": {"a": 5.236, "c": 31.18}, "sites": [["Ca", "3a", 0, 0, 0], ["C", "6c", 0, 0, 0.2182], ["S", "6c", 0, 0, 0.2773], ["O", "18f", 0.0536, 0.4098, 0.3778], ["F", "18f", 0.0325, 0.254, 0.204]], "relaxed_in": "r²SCAN+rVV10", "starting_structure": "a calculated one from the Materials Cloud three-dimensional crystals database, as copied in the data set Massive Atomic Diversity"}, "values": {"stable_charges": null, "transition_levels": null, "formation_energy_with_fermi_level_at_valence_band_top_eV": null, "formation_energy_with_fermi_level_in_mid_gap_eV": null}, "ground_state": {"method": "r²SCAN+rVV10", "program": "our DFT code", "energy_above_hull_meV_per_atom": 152, "magnetic_order": "none"}, "notes_on_the_results": {"notes": ["The band edges are HSE06's, by our DFT code, 8.6 eV apart. Aligned by the mean electrostatic potential, HSE06's valence-band top lies 0.86 eV below r²SCAN+rVV10's, and its conduction-band bottom 0.39 eV above r²SCAN+rVV10's, whose gap is 7.31 eV with the supercell's settings. Unless it is said below, a deep level stays put while those edges move, so its depth changes by that edge's shift.", "The defect's levels aren't settled, since at a charge of +2, −1 and −2 the whole cell rearranged. Started from the same rearrangement, the perfect supercell gains nothing that matters in PBEsol, so the rearrangement is the defect's own, and reaches too far for this cell.", "The study goes on without counting those runs of the defect, so none of the numbers below is settled. That leaves no calculated state at a charge of +2 and −2, though one there may be stable. It may lie far lower, so any formation energy below may be far too high, and any charge beyond those that were calculated is a guess. As the Fermi level rises through the gap, the defect's charge goes from +1 to 0, then −1. (+1/0) lies 1.58 eV above the valence-band top and 6.98 eV below the conduction-band bottom. (0/−1) lies 7.23 eV above the valence-band top and 1.32 eV below the conduction-band bottom.", "At a charge of +1, with one unpaired electron and 90% of the atoms' spin on two O, one S and one C, its nearest S (at first 1.45 Å away) moves about 0.1 Å outwards. At a charge of 0, its nearest S (at first 1.45 Å away) moves about 0.25 Å inwards. At a charge of −1, with one unpaired electron and 64% of the atoms' spin on one S and one C, its nearest S (at first 1.45 Å away) moves about 0.45 Å inwards.", "Formation energy, not settled: 1.26 eV with the Fermi level in mid-gap (−0.32 eV at the valence-band top and −0.06 eV at the conduction-band bottom), under the conditions of growth that favour the defect most, with a chemical potential, counted from the element at 0 K, of −1.80 eV for O, in equilibrium with elemental S, solid CO₂ from the Materials Project, solid SOF₂ from the Materials Project and solid CF₄ from the Materials Project. Under the conditions that favour it least, it costs 0.05 eV more. Where the energy is below zero, the defect would form until it had moved the Fermi level. These energies put the crystal 152 meV per atom above its competing phases of other formulas, so it is taken as level with them, which narrows the chemical potentials' range or fixes them.", "At a charge of +1 the defect can capture an electron from the conduction-band bottom, which frees 6.98 eV. Its luminescence isn't settled, since its levels aren't, so these numbers are only for information. The atoms then move, by 8.0 amu^½ Å in mass-weighted distance, and give 1.60 eV to phonons, so the emission peaks at 5.38 eV. Of that relaxation, 0.40 eV is the correction for the cell's size, mostly for the ions' polarisation beyond it. The motion and its forces are only those within the cell. By the forces that set off that motion, the phonons' mean energy is 85 meV, and so the Huang–Rhys factor is 19. That makes the band 0.86 eV wide at half its height in the cold, and 0.90 eV at 300 K. The two states' parabolas cross 4.5 eV up, which is the classical barrier to capture without light. Any error in HSE06's gap passes into these energies.", "At a charge of +2, −1 and −2 at least one starting structure didn't settle, or rearranged the whole cell, and is left out.", "These further numbers aren't settled. States at a charge of +2, −1 and −2 aren't counted, since the whole cell rearranged. If they are counted, then by r²SCAN+rVV10's own states, at +2, +1, 0, −1 and −2, (+2/0) lies 1.74 eV above the valence-band top, (0/−2) lies 1.91 eV below the conduction-band bottom and the uncounted state at a charge of −1 misses being stable by 0.06 eV."]}, "run_times": {"this_property": ["Our DFT code, r²SCAN single point (17 atoms, 49 k-points): 5 s on 4 vCPUs (AMD EPYC).", "Our DFT code, r²SCAN single point (17 atoms, 196 k-points): 8 s on 16 vCPUs (AMD EPYC).", "Our DFT code, r²SCAN single point with band energies (17 atoms, 49 k-points, bands at 47 k-points): 8 s on 16 vCPUs (AMD EPYC).", "Our DFT code, r²SCAN single point with band energies (17 atoms, 49 k-points, bands at 10 k-points): 5 s on 4 vCPUs (AMD EPYC).", "Our DFT code, HSE06 single point with band energies (17 atoms, 25 k-points, bands at 1 k-point): 34 s on 16 vCPUs (AMD EPYC).", "Our DFT code, r²SCAN single point with band energies (17 atoms, 98 k-points, bands at 4 k-points): 10 s on 4 vCPUs (AMD EPYC).", "Our DFT code, r²SCAN DFPT Γ-point phonons, permittivity and Born charges with their ground state (17 atoms, 49 k-points, further k-points of its own for the field's response): 20 s on 16 vCPUs (AMD EPYC).", "pydefect, finite-size charge corrections, 13 runs: 2 to 3 s each on 4 vCPUs, summing to 31 s.", "Its runs, timed or not, include those on the perfect crystal, and any on an element, but not those behind its hull of competing phases."]}}